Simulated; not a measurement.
{"series": "CF2* → CF* + F*, on the clean faces of conductors", "what_changes": "the face", "about": "These values are gathered from the members' own records, and the series may have further members that aren't given here. A pair of members is compared in the methods that have both. The methods disagree on it if two put it in opposite orders, each by more than any stated margin, and it's otherwise too close to tell if one is within that margin. Signs are counted likewise. A percentage is null where the mean size is within the margin. Agreement between methods doesn't show that they're right.", "quantities": [{"quantity": "the reaction's energy, in eV", "methods_and_checks": ["Plane-wave PAW DFT. rev-vdW-DF2 made the structures and vibrations, from starts that learned potentials proposed, and r²SCAN+rVV10, optB88-vdW and RPBE are single points on those structures. optB88-vdW is close kin to rev-vdW-DF2, so their agreement shows little, and RPBE has no dispersion, so it binds large fragments too weakly. A star marks what is adsorbed. Each fragment is alone in its cell on a clean face, where a film that grows is crowded and rough. Energies are electronic, with no zero-point energy unless they say so. Against 9 binding energies of H, O and small molecules on Ru, Rh and Ir, derived from measurements, the mean absolute error was 0.33 eV (29% of the mean size) in rev-vdW-DF2, 0.49 (43%) in r²SCAN+rVV10, 0.33 (29%) in optB88-vdW and 0.29 (25%) in RPBE. In rev-vdW-DF2, all of them were too strong. RPBE's error is mostly that of NH₃ and two alkanes, which it binds too weakly or not at all. In rev-vdW-DF2, 7 differences between them of over 0.2 eV (0.61 on average) were 25% off, and 100% had the right sign. So rev-vdW-DF2 missed our pass mark (0.2 eV and 25%, with differences under 50% off and 85% right in sign). Trends between faces are barely tested. No measured case had a halogen, a precursor or a large ligand, or was on Mo or a compound."], "members": [{"member": "Co(0001)", "rev-vdW-DF2": -1.28, "r²SCAN+rVV10": -1.38, "optB88-vdW": -1.29, "RPBE": -1.12}, {"member": "Cu(111)", "rev-vdW-DF2": -0.32, "r²SCAN+rVV10": -0.57, "optB88-vdW": -0.33, "RPBE": -0.17}, {"member": "Ir(100)", "rev-vdW-DF2": -0.64, "r²SCAN+rVV10": -0.78, "optB88-vdW": -0.62, "RPBE": -0.55}, {"member": "Ir(111)", "rev-vdW-DF2": -0.57, "r²SCAN+rVV10": -0.62, "optB88-vdW": -0.56, "RPBE": -0.56}, {"member": "Ir(211)", "rev-vdW-DF2": -0.61, "r²SCAN+rVV10": -0.72, "optB88-vdW": -0.59, "RPBE": -0.51}, {"member": "Mo(110)", "rev-vdW-DF2": -2.37, "r²SCAN+rVV10": -2.53, "optB88-vdW": -2.4, "RPBE": -2.34}, {"member": "Pt(111)", "rev-vdW-DF2": 0.02, "r²SCAN+rVV10": -0.07, "optB88-vdW": 0.05, "RPBE": 0.04}, {"member": "Rh(100)", "rev-vdW-DF2": -0.89, "r²SCAN+rVV10": -1.04, "optB88-vdW": -0.86, "RPBE": -0.77}, {"member": "Rh(111)", "rev-vdW-DF2": -0.68, "r²SCAN+rVV10": -0.83, "optB88-vdW": -0.67, "RPBE": -0.57}, {"member": "Rh(211)", "rev-vdW-DF2": -0.86, "r²SCAN+rVV10": -1.0, "optB88-vdW": -0.85, "RPBE": -0.76}, {"member": "Ru(0001)", "rev-vdW-DF2": -1.3, "r²SCAN+rVV10": -1.41, "optB88-vdW": -1.3, "RPBE": -1.23}, {"member": "W(110)", "rev-vdW-DF2": -2.46, "r²SCAN+rVV10": -2.58, "optB88-vdW": -2.48, "RPBE": -2.46}], "agreement": {"margin": 0.05, "all methods but RPBE": {"on_each_member's_sign": {"agree": 11, "disagree": 0, "too_close_to_tell": 1}, "on_each_pair's_order": {"agree": 59, "disagree": 0, "too_close_to_tell": 7}}, "all methods": {"on_each_member's_sign": {"agree": 11, "disagree": 0, "too_close_to_tell": 1}, "on_each_pair's_order": {"agree": 57, "disagree": 0, "too_close_to_tell": 9}}, "r²SCAN+rVV10 against rev-vdW-DF2": {"on_each_member's_sign": {"agree": 11, "disagree": 0, "too_close_to_tell": 1}, "on_each_pair's_order": {"agree": 59, "disagree": 0, "too_close_to_tell": 7}, "mean_difference": -0.131, "mean_absolute_difference_as_percent_of_the_mean_size": 13.1, "mean_absolute_difference_in_changes_between_members_as_percent_of_their_mean_size": 6.3}, "optB88-vdW against rev-vdW-DF2": {"on_each_member's_sign": {"agree": 11, "disagree": 0, "too_close_to_tell": 1}, "on_each_pair's_order": {"agree": 61, "disagree": 0, "too_close_to_tell": 5}, "mean_difference": 0.005, "mean_absolute_difference_as_percent_of_the_mean_size": 1.7, "mean_absolute_difference_in_changes_between_members_as_percent_of_their_mean_size": 2.7}, "RPBE against rev-vdW-DF2": {"on_each_member's_sign": {"agree": 11, "disagree": 0, "too_close_to_tell": 1}, "on_each_pair's_order": {"agree": 59, "disagree": 0, "too_close_to_tell": 7}, "mean_difference": 0.08, "mean_absolute_difference_as_percent_of_the_mean_size": 8.0, "mean_absolute_difference_in_changes_between_members_as_percent_of_their_mean_size": 7.7}}}, {"quantity": "the barrier, as the rise from the reactants to the highest of them, the top and the products, in eV", "methods_and_checks": ["Plane-wave PAW DFT. rev-vdW-DF2 made the structures and vibrations, from starts that learned potentials proposed, and r²SCAN+rVV10, optB88-vdW and RPBE are single points on those structures. optB88-vdW is close kin to rev-vdW-DF2, so their agreement shows little, and RPBE has no dispersion, so it binds large fragments too weakly. A star marks what is adsorbed. Each fragment is alone in its cell on a clean face, where a film that grows is crowded and rough. Energies are electronic, with no zero-point energy unless they say so. Against 15 barriers of small molecules on Ru, Rh, Ir and NiAl, derived from measurements (three are those of functionals that match molecular beams, one of them RPBE), the mean absolute error was 0.41 eV (46% of the mean size) in rev-vdW-DF2, 0.50 (55%) in r²SCAN+rVV10, 0.35 (39%) in optB88-vdW and 0.16 (18%) in RPBE. On average rev-vdW-DF2 put the 7 from the gas 0.56 eV (77%) too low, the 5 splittings on the surface 0.29 eV (31%) too low and the 3 recombinations 0.28 eV (22%) too high. In rev-vdW-DF2, 29 differences between them of over 0.2 eV (0.87 on average) were 58% off, and 86% had the right sign. So rev-vdW-DF2 missed our pass mark (0.2 eV and 25%, with differences under 50% off and 85% right in sign). RPBE met it. Trends between faces are barely tested. No measured case had a halogen, a precursor or a large ligand, or was on Mo or a silicide."], "members": [{"member": "Co(0001)", "rev-vdW-DF2": 0.2, "r²SCAN+rVV10": 0.27, "optB88-vdW": 0.19, "RPBE": 0.28}, {"member": "Cu(111)", "rev-vdW-DF2": 0.69, "r²SCAN+rVV10": 0.64, "optB88-vdW": 0.67, "RPBE": 0.8}, {"member": "Ir(100)", "rev-vdW-DF2": 0.44, "r²SCAN+rVV10": 0.42, "optB88-vdW": 0.43, "RPBE": 0.53}, {"member": "Ir(111)", "rev-vdW-DF2": 0.34, "r²SCAN+rVV10": 0.32, "optB88-vdW": 0.33, "RPBE": 0.4}, {"member": "Ir(211)", "rev-vdW-DF2": 0.67, "r²SCAN+rVV10": 0.68, "optB88-vdW": 0.66, "RPBE": 0.76}, {"member": "Mo(110)", "note": "On the lowest proposed path DFT found no saddle, and its start relaxed straight to the products.", "rev-vdW-DF2": 0.04, "r²SCAN+rVV10": 0.02, "optB88-vdW": 0.04, "RPBE": 0.04}, {"member": "Pt(111)", "rev-vdW-DF2": 0.77, "r²SCAN+rVV10": 0.73, "optB88-vdW": 0.77, "RPBE": 0.86}, {"member": "Rh(100)", "rev-vdW-DF2": 0.31, "r²SCAN+rVV10": 0.27, "optB88-vdW": 0.3, "RPBE": 0.42}, {"member": "Rh(111)", "rev-vdW-DF2": 0.38, "r²SCAN+rVV10": 0.38, "optB88-vdW": 0.36, "RPBE": 0.43}, {"member": "Rh(211)", "rev-vdW-DF2": 0.61, "r²SCAN+rVV10": 0.53, "optB88-vdW": 0.61, "RPBE": 0.87}, {"member": "Ru(0001)", "rev-vdW-DF2": 0.08, "r²SCAN+rVV10": 0.1, "optB88-vdW": 0.07, "RPBE": 0.12}, {"member": "W(110)", "note": "On the lowest proposed path DFT found no saddle, and its start relaxed straight to the products.", "rev-vdW-DF2": 0.0, "r²SCAN+rVV10": 0.11, "optB88-vdW": 0.0, "RPBE": 0.0}], "agreement": {"margin": 0.05, "all methods but RPBE": {"on_each_member's_sign": {"agree": 10, "disagree": 0, "too_close_to_tell": 2}, "on_each_pair's_order": {"agree": 55, "disagree": 0, "too_close_to_tell": 11}}, "all methods": {"on_each_member's_sign": {"agree": 10, "disagree": 0, "too_close_to_tell": 2}, "on_each_pair's_order": {"agree": 52, "disagree": 2, "too_close_to_tell": 12}}, "r²SCAN+rVV10 against rev-vdW-DF2": {"on_each_member's_sign": {"agree": 10, "disagree": 0, "too_close_to_tell": 2}, "on_each_pair's_order": {"agree": 56, "disagree": 0, "too_close_to_tell": 10}, "mean_difference": -0.005, "mean_absolute_difference_as_percent_of_the_mean_size": 10.6, "mean_absolute_difference_in_changes_between_members_as_percent_of_their_mean_size": 18.6}, "optB88-vdW against rev-vdW-DF2": {"on_each_member's_sign": {"agree": 10, "disagree": 0, "too_close_to_tell": 2}, "on_each_pair's_order": {"agree": 60, "disagree": 0, "too_close_to_tell": 6}, "mean_difference": -0.00833, "mean_absolute_difference_as_percent_of_the_mean_size": 2.2, "mean_absolute_difference_in_changes_between_members_as_percent_of_their_mean_size": 2.5}, "RPBE against rev-vdW-DF2": {"on_each_member's_sign": {"agree": 10, "disagree": 0, "too_close_to_tell": 2}, "on_each_pair's_order": {"agree": 57, "disagree": 2, "too_close_to_tell": 7}, "mean_difference": 0.0817, "mean_absolute_difference_as_percent_of_the_mean_size": 21.6, "mean_absolute_difference_in_changes_between_members_as_percent_of_their_mean_size": 22.2}}}]}